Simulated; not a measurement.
{"title": "F₂ breaking the Si–Si back bond of (*Si)₂SiF₂, on Si(100)-(2×1), with one H on each dimer atom (after 1 HF)", "sort": "cleavage of a back bond", "process": "chemical etching, by neutral molecules or atoms in a vacuum, with no ions, light or solvent", "equation": "(*Si)₂SiF₂ + F₂(g) → (*Si)SiF₃ + *SiF", "notation": "A star marks an atom that is bound to the rest of the solid, a dot a dangling bond, and (g) one molecule or atom in the gas.", "surface": "Si(100)-(2×1), with one H on each dimer atom. On the reacting Si atom, F took the place of H. The surface had already been through (*Si)₂(*SiH)SiF + HF(g) → (*Si)₂SiF₂ + *SiH₂. Each earlier step gave the lowest such product that a search found, whatever its barrier.", "molecules": ["F₂, fluorine"], "series": [{"series": "A molecule breaks one of a surface atom's bonds (the proton's relay: none; the surface: Si(100)-(2×1), with one H on each dimer atom; the site: 1; the bond: to *Si (a back bond); the atom's end groups: F₂; the atom's bonds to the solid: 2; the earlier steps: 1 × HF)", "what_changes": "the etchant", "here": "F₂"}, {"series": "A molecule breaks one of a surface atom's bonds (the etchant: F₂; the proton's relay: none; the atom's end groups: F₂; the atom's bonds to the solid: 2; the earlier steps: 1 × HF; the kind of bond: one to the solid)", "what_changes": "the surface and its site, and where an atom has unlike bonds the one that breaks", "here": "Si(100)-(2×1), with one H on each dimer atom; site 1; (*Si)₂SiF₂; bond to *Si (a back bond)"}, {"series": "A molecule breaks one of a surface atom's bonds (the etchant: F₂; the proton's relay: none; the surface: Si(100)-(2×1), with one H on each dimer atom; the site: 1; the atom's end groups at first: F; the kind of bond: one to the solid; the earlier steps' gas: HF)", "what_changes": "the number of earlier steps on that atom, and where an atom has unlike bonds the one that breaks", "here": "1, (*Si)₂SiF₂, bond to *Si (a back bond)"}, {"series": "A molecule breaks one of a surface atom's bonds (the etchant: X₂; the proton's relay: none; the surface: Si(100)-(2×1), with one H on each dimer atom; the site: 1; the bond: to *Si (a back bond); the atom's end groups: X₂; the atom's bonds to the solid: 2; the earlier steps: 1 × HX)", "what_changes": "the halogen X", "here": "F"}], "method": {"slab": "The slab was cut from the bulk crystal, with 7 atomic layers and an H-capped back. The lowest 2 layers and their H are held. For this record DFT relaxed all but the 32 held atoms of the slab's 82 (Si₅₆H₂₄F₂), in a periodic cell of 10.87 by 10.87 Å at 90° (1.18 nm²) that is 25 Å high.", "dft": "Plane-wave PAW DFT, with a cutoff of 570 eV (around which the plane waves fade out), a 2×2 mesh of k-points shifted from Γ by 0.5 and 0.5 of a step, Gaussian smearing of 0.01 eV and a dipole correction. Each gas is one molecule in a box, at the same cutoff. Structures were converged on r²SCAN+rVV10's own forces, to 0.03 eV/Å unless a doubt says otherwise, by our optimiser, in which a learned potential only chooses the next point. Each energy is then a single point with a search for lower electronic states, magnetic ones included. The values in HSE06-D3(BJ), rev-vdW-DF2, RPBE and ωB97M-V are such single points on r²SCAN+rVV10's structures, and not those methods' own minima or saddles. RPBE has no dispersion term, so can put a state that dispersion binds, as it does a large adsorbed molecule, far too high.", "search": "Paths were searched with the potential PET-MAD (PET-MAD-S 1.6, learned from r²SCAN without spin), with D3(BJ) added. From 2 choices of reacting atoms it relaxed 80 poses with the bonds half made, tried to climb from 16 of them to saddles, and drove the bonds from 26 other starts, and found 0 paths. A path, or another reaction altogether, may exist. Beside those counts, a second search from 37 new starts, with another learned potential, offered DFT no further path. Paths that begin after some other reaction were refused. That was so for 18 of the first search's tries, so another reaction may come first. Products with no other broken bond were also sought from every side of the bond. In a further try DFT led the etchant to the bond along 2 open lines, which PET-MAD had helped to choose. On a line, one of the etchant's atoms was held near points 0.2 Å apart while the rest relaxed roughly, and was then let go. Saddles were sought freely from the humps of any line that ended as asked. Of 2 starts, none gave the step's new bonds with no other change, and 2 took the etchant to another atom or bond.", "zero_point_terms": "They are harmonic, from the vibrations of 13 atoms at and around the reacting bonds, with all the others held."}, "known_errors": ["Where 17 saddles from the same search were set against experiments, mostly for small molecules on silicon and metals, r²SCAN+rVV10's energy from the gas was off by 0.38 eV on average (70% of their mean size), and too low in 16. Against seven measured activation energies of eliminations from silanes, halodisilanes and germanes in the gas, r²SCAN+rVV10 with zero-point terms was off by 0.18 eV on average (8%), and missed our mark on the changes between like reactions (0.28 eV off, or about 100% of their mean size). On those molecules ωB97M-V (7%) and CCSD(T) (5%) met our marks. The highest step of one atom's removal didn't predict the measured activation energies of eight whole etches of Si and SiO₂, and missed our mark. Three of those, all by halogens or their atoms, had a stage for which no path to a stable product was found, and the other five were off by 0.8 eV on average (about 80%).", "In a random 44 steps with a whole barrier, a harder search from another seed moved that by a mean 0.04 eV (3%), and lowered no highest saddle by over 0.05 eV, but in two it found only a barrier 0.3 or 0.5 eV (5 or 48%) higher. Of eight with a partial or stray path, it lowered one by 1.05 eV (75% of those barriers' mean). Of 11 with no barrier, it gave a saddle in one. ", "Energies are electronic ones, extrapolated to no smearing, with no zero-point, thermal or entropy terms and no spin–orbit coupling. They hold for this slab and coverage, and the slab's size wasn't varied for this case.", "A surface that earlier steps prepared may not be in its lowest form. "], "doubts": ["In this step both of the molecule's halves form new bonds. A step in which one atom is taken and the rest escapes as a radical wasn't searched, and may be easier.", "This is the flat monohydride, whereas a wafer that was last cleaned in HF is rougher and richer in H."], "reacting_bonds": {"mechanism_searched": "The reacting Si atom gains F, and the Si atom from which it parts gains F.", "where_the_product's_search_began": "directly", "bonds_to_form": ["Si49–F83", "Si41–F84"], "bonds_to_break": ["F83–F84", "Si49–Si41"]}, "outcome": "No path for this step was found, so the barrier is unknown. The search ended thus: “The search with the potential found no path.” The product is the lowest that a separate search with the potential found, relaxed by DFT.", "values": [{"quantity": "barrier", "definition": "No path was found.", "eV": null}, {"quantity": "reaction energy", "definition": "The energy of the surface after the step less that of the reactants apart. It's negative where the step releases energy.", "eV": {"r²SCAN+rVV10": -7.9, "HSE06-D3(BJ)": -7.6, "rev-vdW-DF2": -7.43, "RPBE": -6.77, "ωB97M-V": -8.01}, "agreement": "The slab's 4 methods with dispersion agree on the sign, and span 0.58 eV, or 7% of r²SCAN+rVV10's value. RPBE, without dispersion, has the same sign as r²SCAN+rVV10.", "zero_point_term_to_add_eV": {"r²SCAN+rVV10": 0.08}}], "states": {"about": "All of these are r²SCAN+rVV10's, unless a key names another method. An atom's number is its place in the cell, and a bonded neighbour is any atom within about 1.3 times the sum of the covalent radii, which at a saddle can be a mere contact. Energies count from the surface before the step, with any arriving gas far away. Stiff vibrations are the harmonic ones above 1300 cm⁻¹, of the atoms around the reacting bonds alone. Bader's charges are left out where their basins were doubtful, and on a slab with covalent bonds between like atoms, where their signs can mislead. Löwdin's are on another scale, and are too positive by the electrons that their orbitals miss, as their mean shows. A slab's gap and edges are those of the whole thin slab at its k-points, surface states and underside included, so they aren't the material's own. Those points omit Γ, so they can overstate even the slab's gap, and serve only to compare states. Where a molecule has no bound empty level, its LUMO is a state of its box. The dipole is the whole cell's, and is positive where its positive end is on top.", "in_order": [{"state": "the surface before the step", "is": "a minimum", "lengths_Å": {"Si49–Si41": 2.34}, "stiff_vibrations_per_cm": [2166], "bonded_neighbours_Å": {"Si41": "Si49 2.34, Si37 2.35, Si50 2.36, Si34 2.37", "Si49": "F81 1.60, F80 1.61, Si48 2.34, Si41 2.34"}, "loewdin_charges_e": {"Si41": -0.07, "Si49": 1.23, "mean of all atoms": 0.04}, "gap_eV": {"r²SCAN+rVV10": 1.71, "HSE06-D3(BJ)": 2.15}, "band_edges_from_the_vacuum_eV": {"r²SCAN+rVV10": {"highest_filled": -5.43, "lowest_empty": -3.72}, "HSE06-D3(BJ)": {"highest_filled": -5.69, "lowest_empty": -3.54}}, "dipole_e_Å": -0.1}, {"state": "the arriving gas", "is": "a molecule of F₂", "lengths_Å": {"F83–F84": 1.4}, "bonded_neighbours_Å": {"F83": "F84 1.40", "F84": "F83 1.40"}, "loewdin_charges_e": {"F83": 0.02, "F84": 0.02, "mean of all atoms": 0.02}, "homo_lumo_gap_eV": {"r²SCAN+rVV10": 4.73, "HSE06-D3(BJ)": 7.19}}, {"state": "the surface after the step", "is": "a minimum", "energy_eV": -7.9, "lengths_Å": {"Si49–F83": 1.58, "Si41–F84": 1.65, "F83–F84": 2.68, "Si49–Si41": 3.75}, "stiff_vibrations_per_cm": [2171], "bonded_neighbours_Å": {"Si41": "F84 1.65, Si37 2.32, Si50 2.33, Si34 2.39", "Si49": "F83 1.58, F80 1.59, F81 1.60, Si48 2.33", "F83": "Si49 1.58", "F84": "Si41 1.65"}, "loewdin_charges_e": {"Si41": 0.62, "Si49": 1.68, "F83": -0.47, "F84": -0.47, "mean of all atoms": 0.04}, "gap_eV": {"r²SCAN+rVV10": 1.87, "HSE06-D3(BJ)": 2.31}, "band_edges_from_the_vacuum_eV": {"r²SCAN+rVV10": {"highest_filled": -5.64, "lowest_empty": -3.77}, "HSE06-D3(BJ)": {"highest_filled": -5.9, "lowest_empty": -3.59}}, "dipole_e_Å": -0.2}]}, "structures": {"about": "Positions in Å of the reacting groups and the atoms that hold them, with the vacuum along +z. The minima and saddles are r²SCAN+rVV10's. The slab is periodic in its plane, so two bonded atoms may be printed a cell apart.", "the surface before the step": "Si34 2.72 8.19 12.45; Si37 5.40 5.39 12.30; Si41 4.15 6.78 13.72; Si48 1.37 4.01 13.72; Si49 2.64 5.51 14.99; Si50 5.95 7.66 14.96; F80 1.61 6.55 15.66; F81 3.34 4.82 16.24", "the surface after the step": "Si34 2.70 8.12 12.50; Si37 5.50 5.41 12.20; Si41 4.29 6.76 13.65; Si48 1.25 3.99 13.78; Si49 1.53 5.26 15.71; Si50 5.99 7.68 14.95; F80 1.81 6.83 15.61; F81 0.07 5.24 16.34; F83 2.47 4.67 16.83; F84 3.69 5.56 14.61"}, "run_times": ["r²SCAN+rVV10 relaxation, with the learned potential PET-MAD choosing the steps, 7 runs (80 to 84 atoms): 23 to 36 s each on 16 vCPUs (AMD EPYC).", "r²SCAN+rVV10 single point, with a search for lower electronic states, 9 runs (80 to 84 atoms): 44 to 94 s each on 16 vCPUs (AMD EPYC).", "search for the lowest product with the learned potential PET-MAD and D3(BJ), 2 runs (82 to 84 atoms): 161 to 173 s each on 16 vCPUs (AMD EPYC, Intel Xeon).", "r²SCAN+rVV10 relaxation of a molecule in the DFT code, with the learned potential PET-MAD choosing the steps, 2 runs (2 atoms): 11 to 16 s each on 8 vCPUs (AMD EPYC).", "r²SCAN+rVV10 single point of a molecule in the DFT code, with a search for lower electronic states, 2 runs (2 atoms): 17 to 18 s each on 8 vCPUs (AMD EPYC).", "relaxations with the learned potential PET-MAD and D3(BJ) (82 atoms): 130 s on 8 vCPUs (AMD EPYC).", "search for the step's paths with the learned potential PET-MAD and D3(BJ), 2 runs (84 atoms): 566 to 5,764 s each on 16 vCPUs (AMD EPYC).", "starts for a second search with the learned potential PET-MAD and D3(BJ), 2 runs (84 atoms): 212 to 235 s each on 8 vCPUs (AMD EPYC, Intel Xeon).", "searches for saddles and their ends with a learned potential, and not DFT, 2 runs (84 atoms): 139 to 177 s each on one shared H100.", "rev-vdW-DF2 single point of a molecule in the DFT code, with a search for lower electronic states (2 atoms): 8 s on 8 vCPUs (AMD EPYC).", "RPBE single point of a molecule in the DFT code, with a search for lower electronic states (2 atoms): 5 s on 8 vCPUs (AMD EPYC).", "HSE06-D3(BJ) single point of a molecule in the DFT code, with a search for lower electronic states (2 atoms): 14 s on 8 vCPUs (AMD EPYC).", "ωB97M-V single point of a molecule in the DFT code, with a search for lower electronic states (2 atoms): 33 s on 8 vCPUs (AMD EPYC).", "rev-vdW-DF2 single point, with a search for lower electronic states, 3 runs (82 to 84 atoms): 32 to 35 s each on 16 vCPUs (AMD EPYC).", "RPBE single point, with a search for lower electronic states, 3 runs (82 to 84 atoms): 25 to 34 s each on 16 vCPUs (AMD EPYC).", "HSE06-D3(BJ) single point, with a search for lower electronic states, 3 runs (82 to 84 atoms): 17 to 25 s each on one H200.", "ωB97M-V single point, with a search for lower electronic states, 2 runs (82 to 84 atoms): 39 to 51 s each on one H200.", "r²SCAN+rVV10 force constants by finite differences in the DFT code, 3 runs (82 to 84 atoms): 992 to 1,363 s each on 16 vCPUs (AMD EPYC 9755, Intel Xeon 6975P-C).", "r²SCAN+rVV10 force constants by finite differences in the DFT code (2 atoms): 20 s on 8 vCPUs (AMD EPYC).", "r²SCAN+rVV10 search for saddles and their ends in the DFT code, with the learned potential PET-MAD choosing the steps (84 atoms): 224 s on 16 vCPUs (AMD EPYC).", "search for open lines to the bond with the learned potential PET-MAD and D3(BJ) (84 atoms): 610 s on 16 vCPUs (AMD EPYC).", "r²SCAN+rVV10 search for a direct attack in the DFT code, with the learned potential PET-MAD choosing the steps, 2 runs (84 atoms): 444 to 660 s each on 16 vCPUs (AMD EPYC, Intel Xeon).", "search for an intact product with the learned potential PET-MAD and D3(BJ) (84 atoms): 265 s on 16 vCPUs (Intel Xeon)."]}